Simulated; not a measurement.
{"series": "XPS lines: one dangling bond's passivants (at H156, a dangling bond on Ga, backed by three N) in a stack of SiO₂ on the polar faces of GaN, by the passivant", "what_changes": "the passivant. The atom with the hole differs too, as each member says", "about": "These values are gathered from the members' own records, and the series may have further members that aren't given here. A pair of members is compared in the methods that have both. The methods disagree on it if two put it in opposite orders, each by more than any stated margin, and it's otherwise too close to tell if one is within that margin. Signs are counted likewise. A percentage is null where the mean size is within the margin. Agreement between methods doesn't show that they're right.", "quantities": [{"quantity": "the change that the defect makes in an atom's N 1s binding energy, in eV, with the defect in charge +1", "methods_and_checks": ["XPS binding energies by ΔSCF in VASP 6.6.1, with plane waves to 420 eV and PAW potentials, in the screened hybrid HSE06, the meta-GGA r²SCAN and the GGA PBEsol, each self-consistent. A binding energy is the total energy with one core electron taken from one atom, less the ground state's, with the atoms held. The valence electrons relax about the hole. The hole is spherical and has no spin, and the other core electrons are frozen, so there are no multiplets, spin–orbit splittings, satellites or widths. The structures were relaxed beforehand in our DFT code's HSE06. The runs have the one k-point (¼, ¼, ¼). The electron leaves the cell, and the hole's periodic images are removed by this study's own solution of Komsa and Pasquarello's model, with the layers' calculated optical permittivities. That leaves a lone hole at its nearest interface, with the thick layer on each side going on for ever, and with any layer of under 8.5 Å between them as it is. No layer has free carriers. The defect has the lowest form that a search found near its site, from starts that were built by rule or proposed by learned potentials. It's named as it was built, and its bonds show what it became. Only a few of the added and near atoms have a hole. Most near ones were picked for a bond to an added atom or for the largest change of their potential in our DFT code, so they aren't typical. Each charge has the spin that a search for lower electronic states found in our DFT code, and keeps it with the hole. Of the charges that stayed at the defect, those given are up to three that HSE06 has lowest as the Fermi level crosses the gap of GaN, with the one at its top, and the neutral one of a bare O vacancy. None under −4 was tried, and those over +4 only for some impurities and added protons. The defect's own images are removed by that model too, with static permittivities, and its cell is lined up with the clean stack at the far atoms. Each binding energy is calculated as a difference from the same line in a gas, and put on an absolute scale by the measured N 1s at 405.56 eV in NH₃ (as given in Huang, J. Chem. Theory Comput., 20, 7990, 2024). A shift uses no measured value. The valence edge of GaN is its bulk's, at the layer's middle in the clean stack, in each functional's own bands, and a crystal's includes spin–orbit coupling. Its distance from this cell's last filled level is our DFT code's, with r²SCAN's for PBEsol. A measurement from the Fermi level is higher by that level's height over the edge. Against measurements, this study's HSE06 values (r²SCAN's at metals) were off on average by 0.32 eV (28.4%) in 55 shifts of atoms at interfaces or defects (with the right sign in 50 of the 51 of 0.3 eV or more), 0.33 eV (12.1%) in 16 shifts between layers (with the right sign in 16 of the 16 of 0.3 eV or more) and 0.42 eV (42% of a typical shift of 1 eV) in 38 lines counted from another element's or from a metal's Fermi level. Our marks are 25% with nine right signs in ten for each of the first two groups, and 0.5 eV for the third. By those, the first misses. Without GeO₂'s values, whose miss led us to change Ge's PAW file, the first group was 0.29 eV (26.6%) off, and the first misses. 49 more measured values have no calculated one. A measured peak's assignment to a bonding is itself often inferred, and some were measured on another shell, as Ga's and Ge's 3d. As a test of the frozen core, HSE06's shifts between gas molecules were set against all-electron ΔSCF in PySCF: N 1s was, on average over 5 shifts, 0.07 eV (2%) off. Each value is one atom's, in one small model, and atoms of one bonding differ by a few tenths of an eV in a glass. The core is frozen but for the hole."], "members": [{"member": "a dangling bond on Ga, backed by three N, with O (built at H156), 0.3 Å into the GaN from interface 1: N122, bonded to the added O, with bonds to two Ga and one O", "HSE06": 1.94, "r²SCAN": 1.92, "PBEsol": 1.87}, {"member": "a dangling bond on Ga, backed by three N, with Si in place of the Ga (built at H156 and Ga138), 0.8 Å into the GaN from interface 1: N124, bonded to the added Si, with bonds to three Ga and one Si", "HSE06": 1.07, "r²SCAN": 1.04, "PBEsol": 0.98}, {"member": "a dangling bond on Ga, backed by three N, with Si in place of the Ga (built at H156 and Ga138), 0.8 Å into the GaN from interface 1: N125, bonded to the added Si, with bonds to three Ga and one Si", "HSE06": 1.04, "r²SCAN": 1.02, "PBEsol": 0.96}], "agreement": {"margin": 0.1, "all methods": {"on_each_member's_sign": {"agree": 3, "disagree": 0}, "on_each_pair's_order": {"agree": 2, "disagree": 0, "too_close_to_tell": 1}}, "r²SCAN against HSE06": {"on_each_member's_sign": {"agree": 3, "disagree": 0}, "on_each_pair's_order": {"agree": 2, "disagree": 0, "too_close_to_tell": 1}, "mean_difference": -0.0233, "mean_absolute_difference_as_percent_of_the_mean_size": 1.7, "mean_absolute_difference_in_changes_between_members_as_percent_of_their_mean_size": 1.1}, "PBEsol against HSE06": {"on_each_member's_sign": {"agree": 3, "disagree": 0}, "on_each_pair's_order": {"agree": 2, "disagree": 0, "too_close_to_tell": 1}, "mean_difference": -0.08, "mean_absolute_difference_as_percent_of_the_mean_size": 5.9, "mean_absolute_difference_in_changes_between_members_as_percent_of_their_mean_size": 2.2}}}]}